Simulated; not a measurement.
{"formula": "Cu2Pd3O8", "space_group": "C2/m", "property": "Bader charges", "method": {"name": "r²SCAN+U (U = 3 eV on Cu), with Bader's analysis of the density", "program": "our DFT code", "known_error": "In our tests on over 100 crystals, our DFT code's and VASP's mean charges of an element differed by 0.01 e in the median, and by about 0.3 e at most, in perchlorates, where our DFT code's match a calculation with all the electrons."}, "notes": ["Sites are numbered by element in the order of the structure's list, and are given only where an element's atoms differ by 0.05 e or more.", "A Bader charge is not an oxidation state: in a salt it's usually smaller, and in an alloy it also counts how the atoms share the space.", "Our own script averages the atoms' charges, and gives any maximum of the density on a bond between two like atoms of a non-metal or metalloid to those atoms.", "The remaining notes are on the crystal's structure and ground state.", "In our tests on ten oxides and oxychlorides of divalent Cu, the gap in r²SCAN with a U missed measured ones by 0.4 eV on average, and was from 1.0 too narrow to 0.4 too wide.", "r²SCAN+U can choose the wrong magnetic order, or give one to a crystal that really has none.", "Where Cu is beyond divalent, the gap and the moments can be false: r²SCAN with a U gave both to LaCuO₃, whose films are paramagnetic metals (Wang et al., arXiv:2504.07369, 2025)."], "values": {"mean_charges_e": {"Cu": 1.27, "Pd": 1.49, "O": -0.88}, "charges_of_unlike_sites_e": {"Pd1": 1.45, "Pd2": 1.52, "O1": -0.8, "O2": -0.87, "O3": -0.92}, "mean_basin_volumes_Å3": {"Cu": 10.1, "Pd": 10.8, "O": 11.4}}, "structure": {"cell": {"a": 9.622, "b": 5.858, "c": 5.206, "beta": 101.08}, "sites": [["Cu", "4i", 0.2867, 0, 0.9365], ["Pd", "2a", 0, 0, 0], ["Pd", "4h", 0, 0.253, 0.5], ["O", "4i", 0.1078, 0, 0.365], ["O", "4i", 0.3921, 0, 0.6221], ["O", "8j", 0.1249, 0.2297, 0.8606]], "relaxed_in": "r²SCAN+U (U = 3 eV on Cu)", "starting_structure": "a calculated one from the Alexandria database"}, "ground_state": {"method": "r²SCAN+U", "program": "our DFT code", "energy_above_hull_meV_per_atom": 34, "magnetic_order": "antiferromagnetic"}, "run_times": {"this_property": ["Our DFT code, r²SCAN+U single point with Bader charges (13 atoms, 288 k-points, spin-polarised): 47 s on 16 vCPUs (AMD EPYC)."]}}